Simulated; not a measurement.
{"formula": "LiAcZr2N4", "space_group": "Cmcm", "property": "effective masses", "method": {"name": "r²SCAN without spin–orbit coupling or phonons, as the bare bands' conductivity masses, averaged over each edge's carriers at 300 K", "program": "The DFT code and BoltzTraP2 26.3.1"}, "notes": ["A carrier's mass is the harmonic mean over directions.", "The distance to the next band is the least at one k-point, among the states within 0.1 eV of the edge.", "Coordinates of k are in the reciprocal axes of the conventional cell."], "caution": "Some of these results are doubtful; see the notes after them.", "values": {"electron_mass_mₑ": 0.38, "electron_masses_by_direction_mₑ": {"along a": 0.23, "along b": 0.47, "along c": 0.63}, "electron_density_of_states_mass_mₑ": 0.4, "effective_density_of_conduction_states_at_300_K_per_cm3": 6.4e+18, "conduction_bottom_at": "zone-boundary point k = (0, 1, 0)", "distance_to_the_next_conduction_band_eV": 0.71, "hole_mass_mₑ": 1.1, "hole_masses_by_direction_mₑ": {"along c": 0.51, "along a": 1.9, "along b": 6.0}, "hole_density_of_states_mass_mₑ": 2.1, "effective_density_of_valence_states_at_300_K_per_cm3": 7.6e+19, "valence_top_at": "Γ", "distance_to_the_next_valence_band_eV": 0.03}, "structure": {"cell": {"a": 3.365, "b": 11.041, "c": 11.225}, "sites": [["Li", "4c", 0, 0.1649, 0.25], ["Ac", "4c", 0, 0.8969, 0.25], ["Zr", "8f", 0, 0.3643, 0.557], ["N", "4a", 0, 0, 0], ["N", "4c", 0, 0.5725, 0.25], ["N", "8f", 0, 0.2599, 0.1063]], "relaxed_in": "r²SCAN", "starting_structure": "a calculated one from the Alexandria database"}, "ground_state": {"method": "r²SCAN", "program": "dft", "energy_above_hull_meV_per_atom": 0, "magnetic_order": "none"}, "notes_on_the_results": {"notes": ["The gap of these bands, 0.38 eV, is well under HSE06's with spin–orbit coupling, 0.87, so a light band's mass is probably too light.", "The remaining notes are on the crystal's structure and ground state.", "In r²SCAN, a gap as narrow as this crystal's is often half the real one, or less."], "on_the_method": {"known_error": "These bands' gap is far from HSE06's, which our tests don't cover, and a light band's mass can then be off by a factor of two or more."}}, "run_times": {"this_property": ["r²SCAN single point with band energies, 6 runs (16 atoms, 108 k-points): from 13 s (bands at 320 k-points) to 35 s (bands at 251 k-points) on 16 vCPUs, summing to 2.4 min.", "BoltzTraP2, band interpolation and Boltzmann transport (16 atoms, 7 bands, 777 irreducible k-points): 21 s on 4 vCPUs (Intel Xeon).", "Together these used 39 vCPU-minutes."]}}